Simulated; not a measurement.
{"formula": "MoPd4", "space_group": "I4/m", "property": "plasma frequency and Fermi velocity", "method": {"name": "r²SCAN", "program": "The DFT code and BoltzTraP2 26.3.1", "known_error": "In our tests on 28 metals, its plasma frequencies missed the measured ones by 13% in the median and were mostly too high, most of all in the magnets Fe and FeSn, at 1.7 and 2.6 times the measured."}, "notes": ["BoltzTraP2 interpolated the bands from 3162 irreducible k-points. The sums over the Fermi surface are at 300 K, without spin–orbit coupling. The plasma frequency is Drude's, unscreened. All electrons are taken to have one mean free path λ, which isn't calculated. Correlations that make electrons heavier are left out."], "structure": {"cell": {"a": 6.209, "c": 3.842}, "sites": [["Mo", "2a", 0, 0, 0], ["Pd", "8h", 0.2054, 0.3979, 0]], "relaxed_in": "r²SCAN", "starting_structure": "a calculated one from the Open Quantum Materials Database"}, "values": {"plasma_frequency_eV": 4.13, "rms_fermi_velocity_1e5_m_per_s": 3.19, "resistivity_times_mean_free_path_1e-16_ohm_m2": 10.8, "lowest_plasma_frequency_eV": 4.09, "highest_plasma_frequency_eV": 4.21, "resistivity_times_mean_free_path_along_best_axis_1e-16_ohm_m2": 10.6, "resistivity_times_mean_free_path_along_worst_axis_1e-16_ohm_m2": 10.9}, "ground_state": {"method": "r²SCAN", "program": "dft", "energy_above_hull_meV_per_atom": 11, "magnetic_order": "none"}, "notes_on_the_results": {"notes": ["The plasma frequency is 4.09 eV in the ab plane and 4.21 along c, with a root mean square of 4.13.", "The resistivity times λ is 10.9 × 10⁻¹⁶ Ω m² in the ab plane and 10.6 along c, with a harmonic mean of 10.8."]}, "run_times": {"this_property": ["r²SCAN single point with band energies, 5 runs (5 atoms, 640 k-points): from 8 s (bands at 168 k-points) to 13 s (bands at 395 k-points) on 4 vCPUs (AMD EPYC), summing to 54 s.", "r²SCAN single point with band energies, 6 runs (5 atoms, 640 k-points): from 6 s (bands at 577 k-points) to 9 s (bands at 790 k-points) on 16 vCPUs (AMD EPYC), summing to 49 s.", "BoltzTraP2, band interpolation and Boltzmann transport, 4 runs (5 atoms, 5 bands): from 4 s (168 irreducible k-points) to 56 s (3,162 irreducible k-points) on 4 vCPUs (Intel Xeon), summing to 73 s.", "Together these used 22 vCPU-minutes."]}}